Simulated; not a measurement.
{"formula": "MgZnSe2", "space_group": "P-4m2", "property": "a calculation that gave no result", "of": {"calculation": "a search for hops in a learned potential", "settings": {"ion": "Se", "by": "interstitial", "charge": 0}}, "method": {"name": "a search for hops in a learned potential, for the crystal as relaxed in r²SCAN+rVV10", "program": "UPET 0.3.1, and the DFT code"}, "notes": ["The remaining notes are on the crystal's structure and ground state.", "The gap in r²SCAN+rVV10 is typically 20 to 30% too narrow, by our tests."], "caution": "The crystal's structure or ground state is in some doubt; see the notes after the results.", "structure": {"cell": {"a": 4.08, "c": 5.817}, "sites": [["Mg", "1a", 0, 0, 0], ["Zn", "1c", 0.5, 0.5, 0.5], ["Se", "2g", 0, 0.5, 0.2629]], "relaxed_in": "r²SCAN+rVV10", "starting_structure": "an ordered model of a disordered alloy, made by putting other elements into a structure from the Materials Project or the Crystallography Open Database and relaxing it with the learned potential PET-OMat"}, "ground_state": {"method": "r²SCAN+rVV10", "program": "dft", "energy_above_hull_meV_per_atom": 30, "magnetic_order": "none"}, "notes_on_the_results": {"notes": ["No barrier is given for interstitial Se in a neutral cell in all three directions, since the search in the learned potential failed to reach the saddle of a hop that may decide the barrier, and a second search, in PET-OMat, gave no sound path either. So DFT had no sound path to calculate. The search ran in the learned potential PET-MAD, in a supercell of 64 atoms that repeats every 11.6 Å, with the crystal's lattice held. The interstitial and its saddles were then relaxed again in a cell of 256 atoms (20.0 Å), whose energies are given. The potential has no notion of charge. The interstitial can rest in several forms. Form A is a pair of Se atoms 2.41 Å apart that share one Se site. Form B, which is 0.55 eV higher, is a pair of Se atoms 2.40 Å apart that share one Se site. Energies are counted from the interstitial's lowest form. The interstitial's lowest hops are one from form A to form A, in which 3 atoms move together, by 1.67, 1.26 and 1.26 Å, with its saddle at 0.41 eV; one from form B to form B, in which 3 atoms move together, by 1.47, 1.21 and 1.21 Å, at 0.65 eV; one from form A to form B, of 1.64 Å, at 0.71 eV; one from form B to form B, in which 2 atoms move together, by 1.89 and 0.98 Å, at 0.94 eV; one from form B to form B, of 1.63 Å along a, at 0.98 eV. Of 36 candidate hops, 20 were followed to a saddle, and 12 of those proved to be several hops in a row. As the potential relaxes them, without DFT, the hops that it followed to a saddle cross the crystal in all three directions at 1.08 eV, which is at best an upper limit. That figure doesn't count as a value. Halfway along, and roughly relaxed by the potential in the smaller cell, 2 hops whose saddles weren't reached lie at 0.80 eV and 0.80 eV. The search broke down there, so that is no result. Their bands had their highest images at 4.22 eV and 5.52 eV when given up, which is no result either. The search was then repeated with PET-OMat as the potential. As the potential relaxes them, without DFT, the hops that it followed to a saddle cross the crystal in all three directions at 0.91 eV, which is at best an upper limit. That figure doesn't count as a value. Halfway along, and roughly relaxed by the potential in the smaller cell, 3 hops whose saddles weren't reached lie at 0.65 eV, 0.68 eV and 0.71 eV. The search broke down there, so that is no result. Their bands had their highest images at 4.24 eV, 6.06 eV and 4.81 eV when given up, which is no result either. Every barrier, place, length and energy here, but the perfect crystal's, comes from structures that the learned potential relaxed and DFT didn't. For such a defect a potential can be much farther from DFT than for a simple ion in a salt. Fixed settings of the search for hops, unless a run says otherwise: BFGS relaxes the defect's forms to 0.015 eV/Å or for 150 steps, whichever comes first. A band starts with 5 to 9 images between its ends, and has springs of 1 eV/Å² and the improved tangent. FIRE moves it to 0.3 eV/Å or for 25 steps, and then, with its top image climbing and looser limits for the others, to 0.04 eV/Å or for 80 steps. A band that passes a resting place is split there. A top image that hasn't settled is then moved on its own, by BFGS. A hop is given up if its ends relax to other places, if over 0.12 eV/Å is left on its top image, or if an atom jumps over 2.2 Å between images. In a larger cell BFGS relaxes each form and saddle to 0.01 eV/Å or for 110 steps, with a saddle kept from moving along its band. Any band still running 120 minutes into the search is stopped, and so is any relaxation at 180 minutes. In the supercell the potential has 0.41 eV for the saddle that limits its own easiest path, and on the same structures, with no atom moved, a second potential, PET-OMat, has 0.29 eV.", "The remaining notes are on the crystal's structure and ground state.", "Another structure of this formula, one from Alexandria in space group Pna2_1, lies 6 meV per atom below the crystal."]}, "run_times": {"this_calculation": ["The learned potential PET-MAD, relaxations and nudged elastic bands for an interstitial's hops (65 atoms, at least 20 paths, minima and saddles relaxed again with 257 atoms): 29 min on 16 vCPUs (Intel Xeon).", "The learned potential PET-OMat, relaxations and nudged elastic bands for an interstitial's hops (65 atoms, at least 19 paths, minima and saddles relaxed again with 257 atoms): 29 min on 16 vCPUs (AMD EPYC).", "Together these used 16 vCPU-hours."]}}